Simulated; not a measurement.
{"formula": "Sc6C2Sb3", "space_group": "I4/mmm", "property": "Mössbauer parameters", "of": {"nucleus": "121Sb"}, "method": {"name": "r²SCAN", "program": "dft", "known_error": "In our tests its isomer shifts missed 16 measured ones by 0.5 mm/s on average, and its quadrupole couplings missed 83 measured ones of various elements, three of them Sb's, by 10% in the median."}, "notes": ["The parameters are for atoms at rest. Velocities are for the γ ray of 37.13 keV. The coupling is eQVzz, for the ground level's tabulated quadrupole moment Q of −543 mb (Stone, IAEA, INDC(NDS)-0833, 2021). A site's number counts its element's sites in the structure's order.", "The isomer shift is against InSb, from the density at the nucleus by a straight line that is fitted to the measured shifts of 16 sites. In our tests that line put InSb itself at +0.47 mm/s, and not at zero. How well it ranks similar crystals hasn't been tested.", "Spin–orbit coupling is left out, which can move the gradients at and beside Sb. In our tests it moved some heavy elements' by next to nothing, and Bi's in Bi₂Se₃ by over half."], "structure": {"cell": {"a": 4.427, "c": 23.513}, "sites": [["Sc", "4e", 0, 0, 0.3105], ["Sc", "8g", 0, 0.5, 0.0857], ["C", "4e", 0, 0, 0.3998], ["Sb", "2a", 0, 0, 0], ["Sb", "4e", 0, 0, 0.1819]], "relaxed_in": "r²SCAN", "starting_structure": "a calculated one from the Alexandria database"}, "values": {"sites": {"Sb1": {"isomer_shift_mm_per_s": 1.91, "quadrupole_coupling_mm_per_s": -3.57, "Vzz_1e21_V_per_m2": 8.14, "asymmetry": 0, "Vzz_axis": "along c"}, "Sb2": {"isomer_shift_mm_per_s": 1.58, "quadrupole_coupling_mm_per_s": 1.24, "Vzz_1e21_V_per_m2": -2.83, "asymmetry": 0, "Vzz_axis": "along c (towards a neighbouring Sc)"}}, "mean_isomer_shift_mm_per_s": 1.69}, "ground_state": {"method": "r²SCAN", "program": "dft", "energy_above_hull_meV_per_atom": 34, "magnetic_order": "none"}, "notes_on_the_results": {"notes": ["By Löwdin's projections, Sb1's valence shell holds 1.56 s and 4.17 p electrons, of which the p orbital along the axis of Vzz holds 1.33 electrons, and the two across it 1.42 each on average; Sb2's valence shell holds 1.61 s and 4.13 p electrons, of which the p orbital along the axis of Vzz holds 1.40 electrons, and the two across it 1.37 each on average. These counts move charge from anions to cations, so they compare only between sites with like neighbours, and to about 0.03 electron. In our tests an imbalance of under 0.2 electron followed the gradient poorly. In a few test crystals an s electron was worth about −19 mm/s of shift, and a p electron +1."]}, "run_times": {"this_property": ["r²SCAN single point with electric field gradients (11 atoms, 800 k-points): 10 s on 16 vCPUs (AMD EPYC).", "r²SCAN single point with electric field gradients (11 atoms, 512 k-points): 32 s on 4 vCPUs (Intel Xeon).", "r²SCAN single point (11 atoms, 512 k-points): 29 s on 4 vCPUs (AMD EPYC).", "Together these used 6.7 vCPU-minutes."]}}